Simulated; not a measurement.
{"formula": "LiBH2", "space_group": "Cm", "property": "band gap", "method": {"name": "HSE06, without phonons or spin–orbit coupling, but for the values that name the coupling", "program": "dft", "known_error": "In our tests on 150 semiconductors to which it gave 1 to 4 eV, HSE06 missed the measured gap by 0.3 eV on average, and was up to about 1 eV too narrow in ionic ones."}, "notes": ["Coordinates of k are in the reciprocal axes of the conventional cell."], "structure": {"cell": {"a": 8.154, "b": 3.139, "c": 4.885, "beta": 97.82}, "sites": [["Li", "2a", 0, 0, 0], ["Li", "2a", 0.2683, 0, 0.444], ["B", "2a", 0.004, 0, 0.5024], ["B", "2a", 0.5169, 0, 0.3252], ["H", "2a", 0.1183, 0, 0.7011], ["H", "2a", 0.4026, 0, 0.1194], ["H", "2a", 0.6405, 0, 0.196], ["H", "2a", 0.8784, 0, 0.6253]], "relaxed_in": "r²SCAN", "starting_structure": "a calculated one from the Alexandria database"}, "values": {"band_gap_eV": 3.43, "gap_type": "indirect", "valence_top_at": "zone-boundary point k = (0, 0, 0.5)", "conduction_bottom_at": "zone-boundary point k = (1, 0, 0)", "least_direct_gap_eV": 3.75, "least_direct_gap_at": "zone-boundary point k = (1, 0, 0)", "band_gap_with_spin_orbit_eV": 3.43}, "ground_state": {"method": "r²SCAN", "program": "dft", "energy_above_hull_meV_per_atom": 57, "band_gap_eV": 2.76, "magnetic_order": "none"}, "notes_on_the_results": {"notes": ["Spin–orbit coupling doesn't change the gap in r²SCAN on this structure, and so is taken not to change HSE06's."]}, "run_times": {"this_property": ["HSE06 single point with band energies (8 atoms, 162 k-points, bands at 3 k-points): 6 s on 16 vCPUs (Intel Xeon).", "r²SCAN+SOC single point with band energies (8 atoms, 162 k-points, with a search for the band edges over many further k-points): 6 s on 16 vCPUs (Intel Xeon).", "Together these used 3.2 vCPU-minutes.", "Of these, the runs added for a study of the band edges with spin–orbit coupling (methods run: r²SCAN+SOC) used 96 vCPU-seconds.", "A calculation may also rest on runs that weren't added for it."]}}